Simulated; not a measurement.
{"formula": "C8H20NiO4P2S4", "space_group": "P2_1/c", "property": "band gap", "method": {"name": "HSE06, without phonons or spin–orbit coupling, but for the values that name the coupling", "program": "dft", "known_error": ""}, "notes": ["If this gap lies between the filled and the empty d levels of Ni, HSE06 may overstate it, since in pyrite it sets such levels over 1 eV farther apart than GW does (Zhang and Jiang, 2021, Front. Chem. 9, 747972).", "HSE06's band edges were sought on its k-mesh, at points where the ground state's bands lie at or near their edges, and where its own levels pointed to a narrower gap. So a place that symmetry doesn't fix is usually taken from those bands, and is only rough.", "Coordinates of k are in the reciprocal axes of the conventional cell."], "values": {"band_gap_eV": 3.53, "gap_type": "indirect, but nearly direct", "valence_top_at": "Γ", "conduction_bottom_at": "near k = (0.06, 0.39, 0.04)", "least_direct_gap_eV": 3.55, "least_direct_gap_at": "Γ", "band_gap_with_spin_orbit_eV": 3.5}, "structure": {"cell": {"a": 10.094, "b": 9.81, "c": 8.712, "beta": 104.54}, "sites": [["Ni", "2a", 0, 0, 0], ["H", "4e", 0.0948, 0.0638, 0.569], ["H", "4e", 0.1455, 0.608, 0.12], ["H", "4e", 0.178, 0.5468, 0.8514], ["H", "4e", 0.2855, 0.0899, 0.4379], ["H", "4e", 0.3369, 0.5817, 0.9868], ["H", "4e", 0.3093, 0.1856, 0.1844], ["H", "4e", 0.3875, 0.7066, 0.3172], ["H", "4e", 0.4282, 0.0477, 0.2208], ["H", "4e", 0.461, 0.7321, 0.6659], ["H", "4e", 0.4916, 0.1579, 0.6443], ["C", "4e", 0.1806, 0.5074, 0.0932], ["C", "4e", 0.2502, 0.5117, 0.9597], ["C", "4e", 0.4036, 0.1458, 0.1612], ["C", "4e", 0.481, 0.7462, 0.2924], ["P", "4e", 0.2393, 0.0575, 0.8957], ["O", "4e", 0.2807, 0.0414, 0.7335], ["O", "4e", 0.3794, 0.1211, 0.9913], ["S", "4e", 0.0753, 0.1751, 0.8844], ["S", "4e", 0.185, 0.6152, 0.4849]], "relaxed_in": "r²SCAN+rVV10", "starting_structure": "a measured one from the Crystallography Open Database"}, "ground_state": {"method": "r²SCAN+rVV10", "program": "dft", "energy_above_hull_meV_per_atom": 96, "band_gap_eV": 1.65, "magnetic_order": "none"}, "notes_on_the_results": {"notes": ["At their nearest, the two edges' k-points lie 0.25 Å⁻¹ apart.", "The gap with spin–orbit coupling is HSE06's, less the 0.03 eV that the coupling takes from the gap in r²SCAN on this structure.", "The remaining notes are on the crystal's structure and ground state.", "Its volume ends 9% smaller than in the measured structure from which it began. The calculation leaves out thermal and zero-point expansion."]}, "run_times": {"this_property": ["HSE06 single point with band energies (78 atoms, 12 k-points, bands at 8 k-points): 94 s on 32 vCPUs (Intel Xeon).", "r²SCAN single point, 2 runs (78 atoms): 18 s (12 k-points) and 35 s (48 k-points) on 16 vCPUs (Intel Xeon).", "r²SCAN single point with band energies, 2 runs (78 atoms, 12 k-points): 16 s (bands at 30 k-points) and 58 s (bands at 60 k-points) on 16 vCPUs.", "r²SCAN+SOC single point with band energies (78 atoms, 12 k-points, with a search for the band edges over many further k-points): 87 s on 16 vCPUs (Intel Xeon).", "Together these used 1.8 vCPU-hours.", "Of these, the runs added for a study of the band edges with spin–orbit coupling (methods run: r²SCAN, r²SCAN+SOC) used 57 vCPU-minutes.", "A calculation may also rest on runs that weren't added for it."]}}